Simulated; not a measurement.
{"formula": "Hf2Ni2InSb", "space_group": "I-42d", "property": "infrared spectrum", "method": {"name": "r²SCAN, from the harmonic vibrations at Γ and the Born charges", "program": "dft", "known_error": "In our tests of r²SCAN on 200 measured infrared and Raman lines of 41 crystals, half of the frequencies were within 1.6% and nine in ten within 7%, soft ones worst, but no intensity was compared with a measurement."}, "notes": ["By symmetry, the optical modes are 2A1 + 4B1, seen in Raman spectra alone; 4B2 + 10E, seen in both Raman and infrared spectra; and 3A2, seen in neither.", "Only a few kinds of bond are examined in naming a mode's motion, so it may also stretch others.", "The lines are at their harmonic, transverse frequencies. Stability away from Γ wasn't calculated. Intensities are areas, averaged over directions and for a mole of the formula as it's written. A relative one has the largest as 100, and is null where symmetry forbids the line. Brackets give the direction of the field that is absorbed. Only the main shares of the kinetic energy are given.", "The values leave out spin–orbit coupling.", "The remaining notes are on the crystal's structure and ground state.", "In an intermetallic compound, boride, carbide or silicide of a transition metal, the gap in r²SCAN can be too wide as well as too narrow."], "values": {"infrared_active_lines": 14, "strongest_line_cm-1": 226, "its_intensity_km_per_mol": 984, "total_intensity_km_per_mol": 1662, "highest_polar_longitudinal_frequency_cm-1": 251, "lines": [{"frequency_cm-1": 85, "symmetry": "B1", "relative_intensity": null, "raman_active": true, "kinetic_energy": "Hf 67%, In 20%"}, {"frequency_cm-1": 87, "symmetry": "E (⊥ c)", "relative_intensity": 0, "raman_active": true, "kinetic_energy": "Hf 64%, In 32%"}, {"frequency_cm-1": 90, "symmetry": "E (⊥ c)", "relative_intensity": 0, "raman_active": true, "kinetic_energy": "Hf 67%, In 17%, Sb 16%"}, {"frequency_cm-1": 100, "symmetry": "E (⊥ c)", "relative_intensity": 0, "raman_active": true, "kinetic_energy": "Hf 66%, Sb 30%"}, {"frequency_cm-1": 130, "symmetry": "A1", "relative_intensity": null, "raman_active": true, "kinetic_energy": "Hf 99%"}, {"frequency_cm-1": 131, "symmetry": "A2", "relative_intensity": null, "raman_active": false, "kinetic_energy": "Hf 99%"}, {"frequency_cm-1": 141, "symmetry": "B2 (∥ c)", "relative_intensity": 0, "raman_active": true, "kinetic_energy": "Sb 59%, In 24%"}, {"frequency_cm-1": 146, "symmetry": "B1", "relative_intensity": null, "raman_active": true, "kinetic_energy": "Sb 51%, In 37%"}, {"frequency_cm-1": 156, "symmetry": "E (⊥ c)", "relative_intensity": 0, "raman_active": true, "kinetic_energy": "In 38%, Ni 29%, Hf 27%"}, {"frequency_cm-1": 160, "symmetry": "E (⊥ c)", "relative_intensity": 0, "raman_active": true, "kinetic_energy": "Ni 35%, Sb 28%, Hf 20%"}, {"frequency_cm-1": 169, "symmetry": "E (⊥ c)", "relative_intensity": 8, "raman_active": true, "kinetic_energy": "Hf 44%, In 29%, Sb 23%"}, {"frequency_cm-1": 171, "symmetry": "B2 (∥ c)", "relative_intensity": 3, "raman_active": true, "kinetic_energy": "In 50%, Hf 40%"}, {"frequency_cm-1": 191, "symmetry": "E (⊥ c)", "relative_intensity": 3, "raman_active": true, "kinetic_energy": "Hf 37%, Sb 32%, In 27%"}, {"frequency_cm-1": 195, "symmetry": "B1", "relative_intensity": null, "raman_active": true, "kinetic_energy": "In 36%, Hf 33%, Sb 31%"}, {"frequency_cm-1": 211, "symmetry": "A2", "relative_intensity": null, "raman_active": false, "kinetic_energy": "Ni 99%", "motion": "stretches Ni–Sb"}, {"frequency_cm-1": 211, "symmetry": "A1", "relative_intensity": null, "raman_active": true, "kinetic_energy": "Ni 99%"}, {"frequency_cm-1": 219, "symmetry": "E (⊥ c)", "relative_intensity": 0, "raman_active": true, "kinetic_energy": "Ni 65%, Sb 20%", "motion": "stretches Ni–Sb"}, {"frequency_cm-1": 223, "symmetry": "E (⊥ c)", "relative_intensity": 0, "raman_active": true, "kinetic_energy": "Ni 66%", "motion": "stretches Ni–Sb"}, {"frequency_cm-1": 226, "symmetry": "B2 (∥ c)", "relative_intensity": 50, "raman_active": true, "kinetic_energy": "Ni 81%", "motion": "stretches Ni–Sb"}, {"frequency_cm-1": 226, "symmetry": "E (⊥ c)", "relative_intensity": 100, "raman_active": true, "kinetic_energy": "Ni 81%", "motion": "stretches Ni–Sb"}, {"frequency_cm-1": 233, "symmetry": "B1", "relative_intensity": null, "raman_active": true, "kinetic_energy": "Ni 88%", "motion": "stretches Ni–Sb"}, {"frequency_cm-1": 233, "symmetry": "B2 (∥ c)", "relative_intensity": 3, "raman_active": true, "kinetic_energy": "Ni 89%"}, {"frequency_cm-1": 235, "symmetry": "A2", "relative_intensity": null, "raman_active": false, "kinetic_energy": "Ni 100%"}]}, "structure": {"cell": {"a": 6.07, "c": 12.166}, "sites": [["Hf", "8c", 0, 0, 0.2454], ["Ni", "8d", 0.2603, 0.25, 0.125], ["In", "4a", 0, 0, 0], ["Sb", "4b", 0, 0, 0.5]], "relaxed_in": "r²SCAN", "starting_structure": "a calculated one from the Open Quantum Materials Database"}, "ground_state": {"method": "r²SCAN", "program": "dft", "energy_above_hull_meV_per_atom": 0, "magnetic_order": "none"}, "notes_on_the_results": {"notes": ["The Born charges, as means over directions and each element's atoms, are 2.79 for Hf, −3.69 for Ni, 0.65 for In and 1.15 for Sb."]}, "run_times": {"this_property": ["r²SCAN DFPT Γ-point phonons, permittivity and Born charges with their ground state (12 atoms, 200 k-points, further k-points of its own for the field's response): 3.3 min on 16 vCPUs (Intel Xeon)."]}}